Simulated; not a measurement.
{"formula": "Cd4ZnSe5", "space_group": "R3m", "property": "point defect", "of": {"defect": "Zn on Cd's site", "site": ["Cd", "3a", 0, 0, 0.1965]}, "method": {"name": "r²SCAN+rVV10 supercell at one k-point, searched from several starting structures in PBEsol, corrected for its size, and set against HSE06's band edges", "program": "VASP 6.6.1, with our DFT code for the band edges and the permittivity, and pydefect 0.10.1 for the correction"}, "notes": ["Charges from +2 to −2 were calculated, in a supercell of 70 atoms whose images lie 11.2 Å apart. There, at one mean-value k-point, away from Γ, VASP relaxed 19 defect structures with PBEsol, and then, with r²SCAN+rVV10, the best at each charge that the defect held. A relaxation stops, often at its first step in the second functional, once it is predicted to gain under 4 meV more in the first or 8 meV in the second, and that gain is counted. One that runs out of steps may have up to 50 meV left. The size correction (after Kumagai and Oba) uses a static permittivity of 9.7 to 10.1 by axis. Of three sites it is on the one that is lowest at a charge of 0, by 0.00 and 0.01 eV in PBEsol. Its other charges were started only there, and on another site its levels may differ. Of the four sites that Cd has, only three were calculated.", "An electron that might trap itself beside it wasn't sought. Only the nearest neighbours are listed, so longer bonds may be left out."], "caution": "Some of these results are doubtful; see the notes after them.", "values": {"host_band_gap_eV": 1.57, "stable_charges": [0], "transition_levels": [], "formation_energy_with_fermi_level_at_valence_band_top_eV": {"0": -0.02}, "formation_energy_with_fermi_level_in_mid_gap_eV": -0.02, "growth_for_these_energies": {"favours_the_defect": "most", "chemical_potentials_from_elements_at_0_K_eV": {"Zn": -0.2, "Cd": 0.0}, "in_equilibrium_with": ["the phases into which the crystal would decompose, in its place", "solid CdSe from the Materials Project", "solid ZnSe from the Materials Project"]}}, "structure": {"cell": {"a": 4.24, "c": 52.336}, "sites": [["Cd", "3a", 0, 0, 0], ["Cd", "3a", 0, 0, 0.1965], ["Cd", "3a", 0, 0, 0.4018], ["Cd", "3a", 0, 0, 0.5983], ["Zn", "3a", 0, 0, 0.7986], ["Se", "3a", 0, 0, 0.0503], ["Se", "3a", 0, 0, 0.2468], ["Se", "3a", 0, 0, 0.4523], ["Se", "3a", 0, 0, 0.6485], ["Se", "3a", 0, 0, 0.8452]], "relaxed_in": "r²SCAN+rVV10", "starting_structure": "a calculated one from the Alexandria database"}, "ground_state": {"method": "r²SCAN+rVV10", "program": "our DFT code", "energy_above_hull_meV_per_atom": 18, "magnetic_order": "none"}, "notes_on_the_results": {"notes": ["Aligned by the mean electrostatic potential, HSE06's valence-band top lies 0.27 eV below r²SCAN+rVV10's, and its conduction-band bottom 0.26 eV above r²SCAN+rVV10's, whose gap is 1.04 eV with the supercell's settings. Unless it is said below, a deep level stays put while those edges move, so its depth changes by that edge's shift.", "The defect is neutral at every Fermi level, with no level in the gap.", "At a charge of 0, it has 4 Se at 2.46 Å, where Cd had 4 Se at 2.62 Å.", "These energies put the crystal 18 meV per atom above its competing phases of other formulas, which is within the functional's error, so it is taken as level with them, which narrows the chemical potentials' range or fixes them.", "With the Fermi level at the valence-band top, the formation energy is 1.37 eV at a charge of +2. By these runs that charge is never stable, and in a larger cell the defect may not keep it.", "When neutral it costs about nothing, so it mixes freely with the host.", "The remaining notes are on the crystal's structure and ground state.", "At its size, the gap in r²SCAN+rVV10 is typically 20 to 40% too narrow, by our tests, and can be under half the real one."], "on_the_method": {"known_error": "This sort of defect wasn't checked systematically, but donors' levels deeper than 0.1 eV were 0.4 eV from measured ones on average, and anion vacancies' 0.6 eV; formation energies were 0.5 eV off for Schottky and Frenkel pairs, nearly all in halides, and a like calculation of neutral oxygen vacancies was 0.8 eV off."}}, "run_times": {"this_property": ["Our DFT code, r²SCAN single point, 2 runs (10 atoms): 15 s (49 k-points) and 31 s (169 k-points) on 4 vCPUs (AMD EPYC).", "Our DFT code, r²SCAN single point with band energies, 2 runs (10 atoms, 49 k-points): 15 s (bands at 3 k-points) and 25 s (bands at 28 k-points) on 4 vCPUs (AMD EPYC).", "Our DFT code, HSE06 single point (10 atoms, 64 k-points): 83 s on 16 vCPUs (Intel Xeon).", "Our DFT code, r²SCAN single point with band energies (10 atoms, 100 k-points, bands at 4 k-points): 15 s on 4 vCPUs (Intel Xeon 6975P-C).", "Our DFT code, r²SCAN DFPT Γ-point phonons, permittivity and Born charges with their ground state (10 atoms, 100 k-points, 200-point k-mesh for the density and further k-points of its own for the field's response): 6.9 min on 4 vCPUs (Intel Xeon Platinum 8488C).", "pydefect, finite-size charge corrections, 15 runs: 2 to 3 s each on 4 vCPUs (AMD EPYC), summing to 31 s.", "Its runs, timed or not, include those on the perfect crystal, and any on an element, but not those behind its hull of competing phases."]}}